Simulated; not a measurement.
{"formula": "Ba3AuAs", "space_group": "C2/m", "property": "magnetic ground state among collinear orders", "method": {"name": "r²SCAN+rVV10", "program": "dft", "known_error": "On metals with no moment on V to Ni or in an f shell in our tests, it told rightly whether a magnet has a net moment or is an antiferromagnet in 4 of 7, gave moments to 7 of 18 that have no magnetic order, and made weak magnets' moments several times too large. Its competing phases and elements may have used any of our builds. Put on one zero, their energies agreed within 0.13 meV per atom in nine of ten, but about one magnetic run in fifty ended in another state."}, "notes": ["The moments are spins alone, and a site's is that within a sphere whose radius is about 0.4 of its atom's shortest bond.", "A label such as Ba1 counts that element's sites, in the structure's order.", "The values with spin–orbit coupling rest on a further run, with no atom moved and the spins started along c. All the others leave it out.", "The polarisation is averaged over about 0.1 eV."], "caution": "Some of these results are doubtful; see the notes after them.", "values": {"magnetic_order": "ferromagnetic", "kind_of_order_is_decided_in_this_method": true, "net_moment_μB_per_formula_unit": 0.71, "magnetisation_T": 0.045, "site_moments_μB": {"Ba1": 0.06, "Ba2": 0.05, "Ba3": 0.04, "Au": 0.08}, "spin_polarisation_at_fermi_level_percent": 16, "with_spin_orbit": {"net_spin_moment_μB_per_formula_unit": 0.09}, "without_it_on_the_same_k_points": {"net_spin_moment_μB_per_formula_unit": 0.66}, "list_of_orders": [{"order": "parallel spins", "energy_meV_per_magnetic_atom": 0}, {"order": "no moments", "energy_meV_per_magnetic_atom": 9.5}]}, "structure": {"cell": {"a": 16.667, "b": 5.645, "c": 9.657, "beta": 125.16}, "sites": [["Ba", "4i", 0.0864, 0, 0.4184], ["Ba", "4i", 0.2504, 0, 0.2379], ["Ba", "4i", 0.4036, 0, 0.0739], ["Au", "4i", 0.3412, 0, 0.6682], ["As", "4i", 0.1554, 0, 0.8134]], "relaxed_in": "r²SCAN+rVV10", "starting_structure": "a calculated one from the Alexandria database"}, "ground_state": {"method": "r²SCAN+rVV10", "program": "dft", "energy_above_hull_meV_per_atom": 79}, "notes_on_the_results": {"notes": ["By their coarse meshes of k-points, the list's energies can be several meV off.", "The crystal's relaxation moved far from the starting structure.", "DFT often gives a metal weak moments that the real one lacks, so this one's may not be real.", "This is the lowest state found from seven collinear starts. The list's distances and energies, per Au, are from rougher runs with fewer k-points, on the structure relaxed from parallel spins. With the two compared states relaxed and with the full k-points, the best other state lies 10.3 meV per Au higher. Most of the moment lies outside the spheres of the atoms that count as magnetic, so these energies aren't couplings between those atoms' spins."]}}